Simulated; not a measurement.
{"what": "The passage of one Ti atom through graphene with a single C vacancy, at 6% biaxial tension.", "series": ["Metals through graphene with a single C vacancy, at 6% biaxial tension (the metal changes)", "Ti through graphene with a single C vacancy, under biaxial tension (the strain changes)"], "method": "Plane-wave PAW DFT in our DFT code, with a smooth cutoff about 390 eV, Gaussian smearing of 0.05 eV, a dipole correction and a search for lower electronic states at each minimum and top. Structures, and every value that names no other method, are from r²SCAN+rVV10 on a shifted 2×2 k-mesh, at its own lattice constant. The values of HSE06+rVV10, rev-vdW-DF2, RPBE are single points at those structures, and not their own minima or saddles. HSE06's rVV10 has our DFT code's own fitted damping. RPBE has no dispersion. Each value under energies includes the change that r²SCAN+rVV10 gave on a shifted 4×4 k-mesh. The periodic cell is neutral, with one guest, and the sheet free-standing, with no substrate, metal film or field. Energies are static, with no zero-point or thermal terms, and with collinear spin and no spin–orbit coupling.", "search": "The learned potential PET-MAD-S 1.6 proposed the structures: it dropped the atom on up to ten spots of each face (or of one, where they're alike) and put it at 16 random places in the sheet, all within 2.3 Å of the defect's middle, and relaxed 8 ways through, of which 1 had its minima relaxed in DFT. The minima and tops given here were then relaxed in r²SCAN+rVV10, with every atom free and the cell fixed, the tops by a climbing elastic band. The atom was also dropped into the widest channel in r²SCAN+rVV10 itself. The path is the lowest over all those hops, which may be joined through copies by symmetry. Hops that looked far lower than the highest weren't climbed. No path was tried on which the atom stays behind in place of one of the sheet's, so a lower route may exist.", "lab_check": "The barriers are unchecked, as we found no measured one for a metal's passage through a known opening. Against related measurements, mostly on supported sheets or bulk crystals, r²SCAN+rVV10 missed two of our marks. Taking a top under the free atom's energy plus 0.3 eV as passable, it gave 4 of 5 reported outcomes (3 of them inferred with DFT's help), but not the only one that was blocked, Au at bilayer silica. For K on graphene it gave a binding 46% (0.46 eV) stronger, and a height just over 7% lower, than those on graphite, against marks of 25% and 7%. It met our marks on 6 bond lengths in graphene's holes (1.2% off on average; 4 are EXAFS fits of N-doped carbon powders) and on adatoms' sites and magnetism (5 of 6 right, but not Co's site).", "known_errors": "The search can miss a lower path or minimum. A second one, with other random starts and twice the effort, moved 5 of 58 random cases' barriers by over 0.1 eV: one down by 0.4 eV (53%), and four up by 8 to 14%. Another learned potential led DFT to a barrier over 0.1 eV lower in 2 of 27 (by 4 to 5%), and to such a deeper minimum in 1 of 28 (by 7% of its binding). Cells about twice as large moved 10 barriers by 0.05 eV on average (1.5% of their mean, but 45% of the smallest), and their binding energies by up to 7%, though the cases that depend most on the k-mesh weren't among them. In 4 cases VASP, on the same structures, differed by up to 0.02 eV in the barrier (at most 8%) and up to 0.13 eV in the binding energy (29% of that one).", "definitions": "A minimum counts if the guest has pulled none of the sheet's atoms from its place and lies within 3.1 Å of the defect's axis, or else only where no other was found. A landing is the lowest such one that an atom dropped from that side relaxed into, which can lie within the sheet, or at which the proposed paths stopped at over 0.5 Å from the middle on that side, if the way from there has the same top. A barrier is the path's top over that landing, so it leaves out the energy to get away again afterwards. The binding energy is the free atom's and the empty sheet's, less that of the deepest minimum that counts, which needn't lie on the path. A height is over the sheet's middle plane, as that lies about the atom. The solid metal is hcp Ti.", "empty_sheet": {"cell": "C71", "unstrained_lattice_constant_A": 2.455, "faces_are_alike": true, "widest_straight_channel_radius_to_the_nuclei_A": 1.75, "buckling_A": 0.0, "cell_moment_muB": {"r²SCAN+rVV10": 2.0, "HSE06+rVV10": 2.0, "rev-vdW-DF2": 2.0, "RPBE": 2.0}, "work_function_of_the_upper_face_eV": 4.76, "about": "This is the lowest form that was found from starts near the plain cut. One whose atoms have hopped to other sites could be lower.", "largest_move_as_the_opening_relaxed_A": 0.28}, "free_atom_moment_muB": {"r²SCAN+rVV10": 4.0, "HSE06+rVV10": 2.0, "rev-vdW-DF2": 3.47, "RPBE": 3.67}, "outcome": "In r²SCAN+rVV10 the opening holds the atom 6.6 eV more tightly than the perfect sheet does, so getting away costs more than passing.", "energies": {"barrier_from_above_eV": {"r²SCAN+rVV10": 1.87, "HSE06+rVV10": 1.72, "rev-vdW-DF2": 2.01, "RPBE": 2.05}, "binding_energy_eV": {"r²SCAN+rVV10": 8.83, "HSE06+rVV10": 8.89, "rev-vdW-DF2": 9.56, "RPBE": 8.75}, "top_over_the_free_atom_eV": {"r²SCAN+rVV10": -6.96, "HSE06+rVV10": -7.17, "rev-vdW-DF2": -7.55, "RPBE": -6.7}, "deepest_minimum_over_the_solid_metal_eV": {"r²SCAN+rVV10": -3.95}, "top_over_the_solid_metal_eV": {"r²SCAN+rVV10": -2.08}, "deepest_minimum_over_an_adatom_on_the_perfect_sheet_eV": {"r²SCAN+rVV10": -6.58, "HSE06+rVV10": -6.74, "rev-vdW-DF2": -7.1, "RPBE": -6.87}, "top_over_an_adatom_on_the_perfect_sheet_eV": {"r²SCAN+rVV10": -4.71, "HSE06+rVV10": -5.02, "rev-vdW-DF2": -5.09, "RPBE": -4.82}}, "agreement": {"barrier_from_above": "The 4 functionals span 0.33 eV (18% of r²SCAN+rVV10's value), and agree on the sign.", "binding_energy": "The 4 functionals span 0.81 eV (9% of r²SCAN+rVV10's value), and agree on the sign.", "top_over_the_free_atom": "The 4 functionals span 0.85 eV (12% of r²SCAN+rVV10's value), and agree on the sign."}, "rates": {"about": "log₁₀ of the passages a second of an atom at the upper landing, by Arrhenius's law with an assumed, and not calculated, attempt frequency of 10¹³ per second. It leaves out getting away on the far side, and the atom's leaving by easier ways.", "at_100_C": {"r²SCAN+rVV10": -12.3, "HSE06+rVV10": -10.2, "rev-vdW-DF2": -14.1, "RPBE": -14.7, "spread_in_decades": 4.5}, "at_400_C": {"r²SCAN+rVV10": -1.0, "HSE06+rVV10": 0.1, "rev-vdW-DF2": -2.0, "RPBE": -2.3, "spread_in_decades": 2.5}}, "landing_from_above": {"height_A": 0.97, "nearest_neighbours_A": {"C": [1.95, 1.95, 1.96]}, "guest_hirshfeld_moment_muB": 0.0, "guest_bader_charge_e": 1.67, "largest_move_of_a_sheet_atom_A": 0.09, "cell_moment_muB": {"r²SCAN+rVV10": 0.0, "HSE06+rVV10": 0.0, "rev-vdW-DF2": 0.0, "RPBE": 0.0}, "work_function_of_the_upper_face_eV": 4.18}, "top_of_the_path": {"height_A": -0.0, "nearest_neighbours_A": {"C": [1.87, 1.87, 1.87]}, "guest_hirshfeld_moment_muB": 0.0, "guest_bader_charge_e": 1.81, "largest_move_of_a_sheet_atom_A": 0.12, "cell_moment_muB": {"r²SCAN+rVV10": 0.0, "HSE06+rVV10": 0.0, "rev-vdW-DF2": 0.0, "RPBE": 0.0}, "work_function_of_the_upper_face_eV": 4.56, "energy_of_bending_the_sheet_alone_eV": 0.52}, "path": {"about": "From above to below, in r²SCAN+rVV10, without the finer mesh. Energies count from the landing from above, and the images' include the smearing's entropy.", "steps": [{"minimum_eV": 0.0, "height_A": 0.97, "nearest_neighbours_A": {"C": [1.95, 1.95, 1.96]}}, {"hop": "climbed", "top_eV": 1.88, "images_height_A": [0.97, 0.67, -0.0, -0.64, -0.97], "images_eV": [0.0, 0.36, 1.88, 0.43, 0.0], "images_cell_moment_muB": [0, 0, 0, 0, 0]}, {"minimum_eV": 0.0, "height_A": -0.97, "nearest_neighbours_A": {"C": [1.95, 1.95, 1.96]}}], "crosses_this_far_from_the_axis_A": 0.0}, "structures": {"about": "Cartesian positions in Å, from r²SCAN+rVV10, of the guest and of 24 of the sheet's atoms about its way.", "cell": [[15.612, 0.0, 0.0], [-7.806, 13.521, 0.0], [0.0, 0.0, 14.0]], "empty": ["C 1.52 -0.88 0.00", "C -1.30 2.32 0.00", "C 0.02 1.78 0.00", "C -1.31 3.82 0.00", "C 1.34 -2.29 0.00", "C 2.64 -3.04 0.00", "C 2.65 -0.02 0.00", "C 3.95 -0.77 0.00", "C 1.32 2.34 0.00", "C 2.62 1.53 0.00", "C 0.00 4.55 0.00", "C 1.32 3.83 0.00", "C 3.93 -2.27 0.00", "C 3.90 2.26 0.00", "C -3.96 -0.77 0.00", "C -3.94 -2.28 0.00", "C -2.65 -3.06 0.00", "C -2.66 -0.03 0.00", "C -1.53 -0.91 0.00", "C -3.90 2.25 0.00", "C -2.61 1.51 0.00", "C 0.00 -4.51 0.00", "C -1.36 -2.31 0.00", "C -0.01 -3.04 0.00"], "landing_from_above": ["Ti 0.00 0.00 0.99", "C 1.49 -0.86 0.05", "C -1.32 2.34 0.02", "C 0.00 1.72 0.06", "C -1.33 3.82 0.00", "C 1.37 -2.31 0.00", "C 2.64 -3.06 -0.01", "C 2.69 -0.03 0.01", "C 3.97 -0.76 -0.01", "C 1.32 2.34 0.01", "C 2.63 1.52 0.01", "C 0.00 4.55 0.00", "C 1.33 3.82 0.00", "C 3.94 -2.27 -0.01", "C 3.91 2.26 0.00", "C -3.97 -0.76 -0.01", "C -3.94 -2.27 -0.01", "C -2.64 -3.06 -0.01", "C -2.69 -0.03 0.01", "C -1.49 -0.86 0.06", "C -3.91 2.26 0.01", "C -2.63 1.52 0.02", "C 0.00 -4.52 0.00", "C -1.37 -2.31 0.01", "C 0.00 -3.04 0.01"], "top_of_the_path": ["Ti 0.00 0.00 0.00", "C 1.62 -0.94 -0.01", "C -1.33 2.41 0.00", "C 0.00 1.87 0.00", "C -1.34 3.86 0.00", "C 1.42 -2.36 0.00", "C 2.68 -3.10 0.00", "C 2.75 -0.05 0.00", "C 4.02 -0.77 0.00", "C 1.33 2.41 0.00", "C 2.66 1.53 0.00", "C 0.00 4.58 0.00", "C 1.34 3.86 0.00", "C 3.97 -2.29 0.00", "C 3.92 2.26 0.00", "C -4.02 -0.77 0.00", "C -3.97 -2.29 0.00", "C -2.68 -3.09 0.00", "C -2.75 -0.05 0.00", "C -1.62 -0.94 0.00", "C -3.92 2.26 0.00", "C -2.66 1.53 0.00", "C 0.00 -4.53 0.00", "C -1.42 -2.36 0.00", "C 0.00 -3.07 0.00"]}, "run_times": ["relaxation with r²SCAN+rVV10 in our DFT code (2 atoms): 4 s on 8 vCPUs (AMD EPYC).", "starting structures, relaxed by the learned potential PET-MAD-S 1.6 (71 atoms): 57 s on 4 vCPUs (AMD EPYC).", "r²SCAN+rVV10 relaxations in our DFT code, with searches for lower electronic states, 17 runs (71 to 72 atoms): 136 to 431 s each on 16 vCPUs (AMD EPYC, AMD EPYC 9755, Intel Xeon).", "a search for resting places and paths, by the learned potential PET-MAD-S 1.6 (72 atoms): 361 s on 8 vCPUs (AMD EPYC).", "r²SCAN+rVV10 climbing elastic band in our DFT code, with a search for lower electronic states at its top (72 atoms): 443 s on 16 vCPUs (Intel Xeon).", "single points in our DFT code, with searches for lower electronic states, by r²SCAN+rVV10, rev-vdW-DF2, RPBE, 4 runs (1 to 72 atoms): 333 to 522 s each on 16 vCPUs (AMD EPYC).", "HSE06+rVV10 single point in our DFT code, started from r²SCAN+rVV10's, with searches for lower electronic states, 2 runs (72 atoms): 31 to 45 s each on one H100.", "single points in our DFT code, with searches for lower electronic states, by r²SCAN+rVV10 (71 atoms): 165 s on 16 vCPUs (Intel Xeon).", "HSE06+rVV10 single point in our DFT code, started from r²SCAN+rVV10's, with searches for lower electronic states, 2 runs (1 to 71 atoms): 14 to 25 s each on one H200.", "r²SCAN+rVV10 single points of the free atom in our DFT code, from 2 starts of its spin, with searches for lower electronic states (1 atoms): 82 s on 8 vCPUs (AMD EPYC 9755).", "rev-vdW-DF2 single points of the free atom in our DFT code, from 2 starts of its spin, with searches for lower electronic states (1 atoms): 89 s on 8 vCPUs (AMD EPYC 9755).", "RPBE single points of the free atom in our DFT code, from 2 starts of its spin, with searches for lower electronic states (1 atoms): 141 s on 8 vCPUs (AMD EPYC 9755).", "HSE06+rVV10 single points of the free atom in our DFT code, from 2 starts of its spin, with searches for lower electronic states (1 atoms): 354 s on 8 vCPUs (AMD EPYC 9755).", "r²SCAN+rVV10 relaxation of the solid metal in our DFT code (2 atoms): 17 s on 8 vCPUs (AMD EPYC)."]}